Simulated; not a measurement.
{"formula": "BaLaMnTe4", "space_group": "P2_1/m", "property": "band gap and magnetic moments under pressure", "method": {"name": "r²SCAN+rVV10, from cells of slightly less and more volume with the shape and atoms relaxed, at 0 K", "program": "dft", "known_error": "In our tests of r²SCAN on nine mostly stiff crystals without moments, the gap's dE/d ln V was on average 1.0 eV from the measured one and its dE/dP 7 meV per GPa, though a soft crystal's error per GPa can be many times that, and those tests say nothing of a magnet's slopes."}, "notes": ["Spin–orbit coupling is left out. With Te it can narrow the gap or close it, and change its slope.", "The remaining notes are on the crystal's structure and ground state.", "Without a U, the gap in r²SCAN+rVV10 of a compound with moments on an open d shell can be several times too narrow.", "r²SCAN+rVV10 can choose the wrong magnetic order, or give one to a crystal that really has none."], "caution": "Some of these results are doubtful; see the notes after them.", "values": {"gap_slope_with_pressure_meV_per_GPa": -20.0, "gap_slope_with_log_volume_eV": 0.7, "least_direct_gap_slope_with_log_volume_eV": 0.78, "log_moment_slope_with_log_volume": 0.14, "hydrostatic_bulk_modulus_GPa": 35.2}, "structure": {"cell": {"a": 7.85, "b": 6.594, "c": 9.622, "beta": 107.51}, "sites": [["Ba", "2e", 0.2447, 0.25, 0.4378], ["La", "2e", 0.2385, 0.25, 0.9376], ["Mn", "2e", 0.7565, 0.25, 0.8172], ["Te", "2e", 0.9265, 0.25, 0.0993], ["Te", "2e", 0.9298, 0.25, 0.6217], ["Te", "4f", 0.4819, 0.5091, 0.7669]], "relaxed_in": "r²SCAN+rVV10", "starting_structure": "a calculated one from the Alexandria database"}, "ground_state": {"method": "r²SCAN+rVV10", "program": "dft", "energy_above_hull_meV_per_atom": 39, "band_gap_eV": 0.47, "magnetic_order": "antiferromagnetic"}, "notes_on_the_results": {"notes": ["With 2% less and more volume (steps of 0.02 in ln V), and the shape and atoms relaxed, in the same magnetic order, the pressure changes by +0.74 and −0.67 GPa, which is a bulk modulus of 35.2 GPa. Each 1% of volume changes a by 0.36%, b by 0.28% and c by 0.33%, and the angles too.", "The r²SCAN+rVV10 gap changes by −15 meV when squeezed and by +14 meV when stretched, so dE/d ln V is 0.70 eV and dE/dP is −20.0 meV per GPa.", "The least direct gap changes by −16 meV when squeezed and by +15 meV when stretched, so its dE/d ln V is 0.78 eV and its dE/dP is −22.0 meV per GPa.", "The integral of the spin density's size, which is 0.72 μB per atom, changes by −0.28% when squeezed and by +0.27% when stretched, so d ln m/d ln V is 0.14.", "A slope of under 1 eV in the volume is within the method's error, so even its sign is unsure.", "The remaining notes are on the crystal's structure and ground state.", "In its magnetic order, a distortion shifts atoms by up to 0.02 Å, which is averaged out in the structure that is given."]}, "run_times": {"this_property": ["r²SCAN+rVV10 relaxation in a fixed cell, 9 runs (28 atoms, 45 k-points, spin-polarised): from 68 s (3 steps) to 2.1 min (6 steps) on 16 vCPUs (AMD EPYC), summing to 15 min.", "r²SCAN+rVV10 single point with band energies, 3 runs (28 atoms, 45 k-points, bands at 73 k-points, spin-polarised): 2.2 to 2.3 min each on 16 vCPUs (AMD EPYC), summing to 6.9 min.", "Together these used 5.8 vCPU-hours."]}}